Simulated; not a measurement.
{"formula": "Pd4SnTe", "space_group": "Cmcm", "property": "Bader charges", "method": {"name": "r²SCAN, with Bader's analysis of the density", "program": "our DFT code", "known_error": "In our tests on over 100 crystals, our DFT code's and VASP's mean charges of an element differed by 0.01 e in the median, and by about 0.3 e at most, in perchlorates, where our DFT code's match a calculation with all the electrons."}, "notes": ["Sites are numbered by element in the order of the structure's list, and are given only where an element's atoms differ by 0.05 e or more.", "A Bader charge is not an oxidation state: in a salt it's usually smaller, and in an alloy it also counts how the atoms share the space.", "Our own script averages the atoms' charges, and gives any maximum of the density on a bond between two like atoms of a non-metal or metalloid to those atoms.", "Electrons between the atoms, as in an electride, count as an atom's unless the density has a maximum there.", "The values leave out spin–orbit coupling."], "values": {"mean_charges_e": {"Pd": -0.24, "Sn": 0.8, "Te": 0.14}, "charges_of_unlike_sites_e": {"Pd1": -0.32, "Pd2": -0.21, "Pd3": -0.21}, "mean_basin_volumes_Å3": {"Pd": 17.3, "Sn": 15.9, "Te": 22.1}}, "structure": {"cell": {"a": 4.048, "b": 14.595, "c": 7.262}, "sites": [["Pd", "4a", 0, 0, 0], ["Pd", "4c", 0, 0.1535, 0.25], ["Pd", "8f", 0, 0.3601, 0.0508], ["Sn", "4c", 0, 0.5229, 0.25], ["Te", "4c", 0, 0.7826, 0.25]], "relaxed_in": "r²SCAN", "starting_structure": "a calculated one from the Alexandria database"}, "ground_state": {"method": "r²SCAN", "program": "our DFT code", "energy_above_hull_meV_per_atom": 100, "magnetic_order": "none"}, "run_times": {"this_property": ["Our DFT code, r²SCAN single point with Bader charges (12 atoms, 480 k-points): 25 s on 16 vCPUs (Intel Xeon)."]}}